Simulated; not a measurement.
{"formula": "Sr4LaMg5", "space_group": "P4/mmm", "property": "Bader charges", "method": {"name": "r²SCAN, with Bader's analysis of the density", "program": "our DFT code", "known_error": "In our tests on over 100 crystals, our DFT code's and VASP's mean charges of an element differed by 0.01 e in the median, and by about 0.3 e at most, in perchlorates, where our DFT code's match a calculation with all the electrons."}, "notes": ["Sites are numbered by element in the order of the structure's list, and are given only where an element's atoms differ by 0.05 e or more.", "A Bader charge is not an oxidation state: in a salt it's usually smaller, and in an alloy it also counts how the atoms share the space.", "Our own script averages the atoms' charges, and gives any maximum of the density on a bond between two like atoms of a non-metal or metalloid to those atoms.", "Electrons between the atoms, as in an electride, count as an atom's unless the density has a maximum there."], "caution": "The crystal's structure or ground state is in some doubt; see the notes after the results.", "values": {"mean_charges_e": {"Sr": 1.13, "La": 0.65, "Mg": -1.03}, "charges_of_unlike_sites_e": {"Mg1": -1.11, "Mg2": -0.87, "Mg3": -1.16}, "mean_basin_volumes_Å3": {"Sr": 25.6, "La": 34.7, "Mg": 44.3}}, "structure": {"cell": {"a": 4.12, "c": 21.119}, "sites": [["Sr", "2g", 0, 0, 0.1934], ["Sr", "2g", 0, 0, 0.3974], ["La", "1a", 0, 0, 0], ["Mg", "1d", 0.5, 0.5, 0.5], ["Mg", "2h", 0.5, 0.5, 0.0893], ["Mg", "2h", 0.5, 0.5, 0.2964]], "relaxed_in": "r²SCAN", "starting_structure": "a calculated one from the Alexandria database"}, "ground_state": {"method": "r²SCAN", "program": "our DFT code", "energy_above_hull_meV_per_atom": 38, "magnetic_order": "ferromagnetic", "kind_of_order_is_decided_in_this_method": false}, "notes_on_the_results": {"notes": ["The remaining notes are on the crystal's structure and ground state.", "The magnetic order is undecided, since the lowest states are too close to rank with confidence. DFT often gives a metal weak moments that the real one lacks, so this one's may not be real."]}, "run_times": {"this_property": ["Our DFT code, r²SCAN single point with Bader charges (10 atoms, 288 k-points, spin-polarised): 38 s on 16 vCPUs (AMD EPYC)."]}}